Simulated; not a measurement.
{"formula": "AcSeI", "space_group": "P4/nmm", "property": "relaxed structure and formation energy", "method": {"name": "r²SCAN+rVV10", "program": "our DFT code", "known_error": "On compounds with a large volume per atom in our tests, it missed measured formation enthalpies by 0.06 eV per atom and volumes by 1.7% on average."}, "notes": ["The values with spin–orbit coupling rest on a further run, with no atom moved. All the others leave it out. In our tests on six compounds, our DFT code and VASP differed by 0.01 eV per atom on average in the coupling's effect on the formation energy.", "The hull is built from a list of measured and predicted phases of these elements, in the same method. Most of those were relaxed by a learned potential and then loosely by DFT, which in a few left the potential's cell as it was.", "The formation energy is relative to fcc Ac, trigonal Se and solid I₂.", "Actinium has no stable isotope, so this crystal is radioactive.", "The gap in r²SCAN+rVV10 is typically 20 to 30% too narrow, by our tests."], "structure": {"origin_choice": 2, "cell": {"a": 5.404, "c": 7.699}, "sites": [["Ac", "2c", 0.25, 0.25, 0.1975], ["Se", "2a", 0.75, 0.25, 0], ["I", "2b", 0.75, 0.25, 0.5]], "relaxed_in": "r²SCAN+rVV10", "before_relaxation": {"source": "a guess, made by putting other elements into another crystal's structure, and relaxing or resizing it with learned potentials", "space_group": "Pmmn", "origin_choice": 2, "cell": {"a": 4.711, "b": 6.115, "c": 9.808}, "sites": [["Ac", "2a", 0.25, 0.25, 0.1289], ["Se", "2b", 0.25, 0.75, 0.0779], ["I", "2b", 0.25, 0.75, 0.6303]]}}, "values": {"formation_energy_eV_per_atom": -2.087, "energy_above_hull_meV_per_atom": 57, "cohesive_energy_eV_per_atom": 4.75, "band_gap_eV": 2.91, "gap_is_direct": false, "least_direct_gap_eV": 2.98, "density_g_per_cm3": 6.4, "volume_Å3_per_atom": 37.47, "magnetic_order": "none", "formation_energy_with_spin_orbit_eV_per_atom": -2.072, "band_gap_with_spin_orbit_eV": 2.88, "least_direct_gap_with_spin_orbit_eV": 2.95, "dimensions_of_bonding": 3, "is_polar": false, "nearest_neighbours_Å": {"Ac–Se": 3.1, "Ac–I": 3.57}, "neighbours": {"Ac": "4 Se at 3.10 Å and 4 I at 3.57 Å [AcSe₄I₄ cube]", "Se": "4 Ac at 3.10 Å", "I": "4 Ac at 3.57 Å"}, "lowest_mixture_of_other_formulas": [{"formula": "Ac2Se3", "space_group": "Pnma", "share_of_atoms": 0.556, "formation_energy_eV_per_atom": -2.384, "structure_is_by_analogy": true}, {"formula": "AcI3", "space_group": "P6_3/m", "share_of_atoms": 0.444, "formation_energy_eV_per_atom": -1.845, "structure_is_by_analogy": true}], "energy_above_that_mixture_meV_per_atom": 57}, "notes_on_the_results": {"notes": ["DFT reaches this structure both by itself and after a learned potential has taken the relaxation's first steps. No distortion of lower symmetry was looked for, except any that an order of spins or orbitals brings, so the crystal may be unstable against one.", "The crystal's relaxation began in space group Pmmn with 6 atoms in the primitive cell, and ended within 0.03 Å of the higher symmetry of space group P4/nmm.", "Through its 4 Se and 4 I, Ac shares edges with 12 Ac.", "The crystal's strongest bonds, judged by their lengths, formed layers before its relaxation, and now form a three-dimensional network. A bond that joins them, Ac–I, has shortened from 5.79 to 3.57 Å.", "No other structure of this formula was found to lie lower.", "No moments survive from a start with parallel spins.", "The band gap is indirect, from Γ to M. The least direct gap lies at M."]}, "run_times": {"relaxation_and_ground_state": ["The learned potential PET-MAD, first guess at the structure, which DFT may not use (6 atoms): 19 s on 4 vCPUs (AMD EPYC).", "Our DFT code, r²SCAN+rVV10 single point, 3 runs (6 atoms, 36 k-points): from 8 s to 36 s (spin-polarised) on 4 vCPUs (AMD EPYC), summing to 65 s.", "Our DFT code, r²SCAN+rVV10 relaxation, 5 runs (6 atoms): from 26 s (36 k-points, 3 steps) to 2.4 min (24 k-points, 14 steps) on 4 vCPUs (AMD EPYC), summing to 7.0 min.", "Our DFT code, r²SCAN+rVV10 relaxation (6 atoms, 200 k-points, 4 steps): 53 s on 16 vCPUs (Intel Xeon).", "Our DFT code, r²SCAN+rVV10 single point with band energies, 2 runs (6 atoms, 36 k-points): 11 s (bands at 25 k-points) and 16 s (bands at 73 k-points) on 4 vCPUs (AMD EPYC).", "Our DFT code, r²SCAN+rVV10+SOC single point with band energies (6 atoms, 36 k-points, bands at 13 k-points): 34 s on 16 vCPUs (Intel Xeon).", "Together these used 59 vCPU-minutes."]}}